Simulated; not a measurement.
{"formula": "SrNb0.25Ge0.75O3", "space_group": "Pm-3m", "property": "random alloy", "of": {"alloy": "SrNb1-xGexO3", "x": 0.75}, "method": {"name": "r²SCAN on a special quasirandom cell of 80 atoms, at 0 K and without the entropy of mixing; the gap is HSE06's without spin–orbit coupling, from that cell's highest filled level to its lowest empty one", "program": "The DFT code, and icet 4.0 for the arrangement", "known_error": "In our tests on 31 oxides and halides of Zn, Cd, Ga, In, Ge, Sn or Sb, HSE06's gap was nearly always narrower than the measured one, by 0.55 eV on average."}, "notes": ["The gap is that of one small arrangement, whose outermost levels may lie on a few atoms, so it can differ in a larger cell.", "Nb and Ge differ by an odd number of valence electrons. The cell has no spin and no defect to compensate that, where a real alloy may trap or compensate its carriers.", "In our tests two codes' mixing energies differed by up to 1.3 meV per atom, which here would be 0.03 eV in the interaction parameter.", "The cell holds only 4 Nb atoms, so it is a rough stand-in for a random alloy.", "The distances are means over each shared site's 6 nearest atoms."], "structure": {"cell": {"a": 3.917}, "sites": [["Sr", "1a", 0, 0, 0], [{"Nb": 0.25, "Ge": 0.75}, "1b", 0.5, 0.5, 0.5], ["O", "3c", 0, 0.5, 0.5]], "relaxed_in": "r²SCAN", "starting_structure": "one between the relaxed SrNbO3 and SrGeO3, both begun in the structure of SrNbO3, which is a calculated one from the Materials Project"}, "values": {"band_gap_eV": 1.33, "mixing_energy_meV_per_atom": -1.3, "interaction_parameter_eV_per_shared_site": -0.034, "formation_energy_eV_per_atom": -2.602, "density_g_per_cm3": 5.9, "volume_Å3_per_atom": 12.02, "volume_above_vegards_law_percent": 4.3, "mean_nearest_neighbour_distances_Å": {"Nb–O": 1.98, "Ge–O": 1.96}}, "ground_state": {"method": "r²SCAN", "program": "dft", "energy_above_hull_meV_per_atom": 96}, "notes_on_the_results": {"notes": ["By a learned potential, SrNbO3 would distort in this structure and gain 7 meV per atom. Its energy and volume leave that out, while the alloy's cell was free to distort, so the mixing energy may be too low, and the departure from Vegard's law may be the distortion's.", "Among measured and predicted phases the hull is of SrGeO3 (P-1), Sr5Nb4O15 (P-3c1) and Ge, and lies 97 meV per atom below the end members in this structure, from which the mixing energy is taken.", "Neither end member was found to have moments, and the cell was calculated without spin. Another cell, which was started with parallel spins on Nb, gave a mixing energy of −1.3 meV per atom, at x = 0.75.", "The structure is the supercell's average, in SrNbO3's symmetry, and the atoms lie up to 0.21 Å from its sites. A learned potential took the relaxation's first steps, and DFT finished it.", "The formation energy is relative to fcc Sr (ferromagnetic in r²SCAN, unlike the real metal; the moments lower that metal by about 8 meV per Sr atom), diamond Ge, bcc Nb and O₂ molecules."]}, "run_times": {"this_property": ["r²SCAN single point, 12 runs: from 3 s (5 atoms, 250 k-points, light settings) to 10 s (10 atoms, 216 k-points, spin-polarised, light settings) on 4 vCPUs (AMD EPYC), summing to 62 s.", "r²SCAN relaxation (5 atoms, 9×9×9 k-mesh, 6 steps): 7 s on 4 vCPUs (AMD EPYC).", "r²SCAN single point with band energies (5 atoms, 686 k-points, bands at 140 k-points): 4 s on 4 vCPUs (AMD EPYC).", "The learned potential PET-MAD, first guess at the structure, which DFT may not use (5 atoms): 13 s on 4 vCPUs (AMD EPYC).", "r²SCAN single point, 2 runs (5 atoms): 4 s (686 k-points) and 5 s (256 k-points, spin-polarised) on 4 vCPUs (AMD EPYC).", "r²SCAN single point, 2 runs (80 atoms, 5×5×5 k-mesh): 3.4 to 4.0 min each on 16 vCPUs (AMD EPYC).", "r²SCAN relaxation (5 atoms, 500 k-points, 6 steps): 8 s on 4 vCPUs (AMD EPYC).", "r²SCAN relaxation, 3 runs (80 atoms, 48 k-points, 2 steps): from 1.8 min to 3.5 min (spin-polarised) on 16 vCPUs (AMD EPYC), summing to 8.8 min.", "r²SCAN single point with band energies, 2 runs (5 atoms, 500 k-points): 5 s (bands at 4 k-points) and 6 s (bands at 85 k-points) on 4 vCPUs (AMD EPYC).", "r²SCAN single point with band energies, 2 runs (80 atoms, 3×3×3 k-mesh): 76 s (bands at 7 k-points) and 4.2 min (bands at 119 k-points) on 16 vCPUs (AMD EPYC).", "The learned potential PET-OMat, relaxations of the shaken end members, with the choice of their supercell (80 atoms): 93 s on 4 vCPUs (AMD EPYC).", "icet and the learned potential PET-OMat, search for a special quasirandom structure, and its relaxation to start DFT from (80 atoms): 2.6 min on 4 vCPUs (AMD EPYC).", "r²SCAN relaxation, unconverged, 4 runs (80 atoms, 48 k-points, 6 steps): from 4.6 min to 12 min (spin-polarised) on 16 vCPUs (AMD EPYC), summing to 33 min.", "HSE06 single point with band energies (80 atoms, 8 k-points, bands at 2 k-points): 1.7 min on 32 vCPUs (AMD EPYC).", "Together these used 16 vCPU-hours.", "Its runs, timed or not, include those on its pure end members."]}}